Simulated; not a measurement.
{"formula": "SrAg4In2Al", "space_group": "R-3m", "property": "electric field gradients and quadrupole couplings", "method": {"name": "r²SCAN", "program": "dft", "known_error": "In our tests on 74 crystals, 83 quadrupole couplings of various elements lay typically 10% from the measured ones, and within 25% four times in five, though small ones can be far off."}, "notes": ["The gradients are for atoms at rest. Vzz is the tensor's principal value of largest size. A coupling is the size of eQVzz/h, for the isotope's tabulated quadrupole moment Q (Stone, IAEA, INDC(NDS)-0833, 2021). A site's number counts its element's sites in the structure's order.", "Spin–orbit coupling is left out, which can move the gradients at and beside In. In our tests it moved some heavy elements' by next to nothing, and Bi's in Bi₂Se₃ by over half."], "caution": "Some of these results are doubtful; see the notes after them.", "structure": {"cell": {"a": 4.666, "c": 28.414}, "sites": [["Sr", "3a", 0, 0, 0], ["Ag", "6c", 0, 0, 0.141], ["Ag", "6c", 0, 0, 0.408], ["In", "6c", 0, 0, 0.2472], ["Al", "3b", 0, 0, 0.5]], "relaxed_in": "r²SCAN", "starting_structure": "a calculated one from the Alexandria database"}, "values": {"sites": {"Sr": {"Vzz_1e21_V_per_m2": -0.64, "asymmetry": 0.0, "isotope": "87Sr", "quadrupole_coupling_size_MHz": 4.71, "highest_NQR_line_MHz": 0.785}, "Ag1": {"Vzz_1e21_V_per_m2": 0.89, "asymmetry": 0.0}, "Ag2": {"Vzz_1e21_V_per_m2": 4.92, "asymmetry": 0.0}, "In": {"Vzz_1e21_V_per_m2": 6.09, "asymmetry": 0.0, "isotope": "115In", "quadrupole_coupling_size_MHz": 114, "highest_NQR_line_MHz": 18.9}, "Al": {"Vzz_1e21_V_per_m2": 0.04}}}, "ground_state": {"method": "r²SCAN", "program": "dft", "energy_above_hull_meV_per_atom": 122, "magnetic_order": "none"}, "notes_on_the_results": {"notes": ["By Löwdin's projections, Al's p orbital along the axis of Vzz holds 0.77 electrons, and the two across it 0.85 each on average. These counts move charge from anions to cations, so they compare only between sites with like neighbours, and to about 0.03 electron. In our tests an imbalance of under 0.2 electron followed the gradient poorly.", "At Sr, Ag1, Ag2 and In, a coarser mesh of k-points may change the gradient by up to a quarter, or by 0.04 × 10²¹ V/m² where it is small.", "At Al the asymmetry comes out as 0.00, with Vzz along c (towards a neighbouring Ag), and 27Al's coupling and highest NQR line as 0.14 and 0.042 MHz. Only Vzz is given as a value, and it shows only that the gradient is near zero, since in a metal so small a one may be mostly the k-mesh's noise."]}, "run_times": {"this_property": ["r²SCAN single point with electric field gradients, 2 runs (8 atoms): 12 s (2,700 k-points) and 33 s (1,323 k-points) on 16 vCPUs.", "r²SCAN single point (8 atoms, 578 k-points): 43 s on 4 vCPUs (Intel Xeon).", "Together these used 15 vCPU-minutes."]}}